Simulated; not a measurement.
{"formula": "KNpPuCl6", "space_group": "P-31c", "property": "magnetic ground state among collinear orders", "method": {"name": "r²SCAN+rVV10", "program": "dft", "known_error": "On compounds of Ce, Yb and the actinides in our tests, it told rightly whether a magnet has a net moment or is an antiferromagnet in 29 of 41, and gave moments to 30 of 43 that have no magnetic order."}, "notes": ["The moments are spins alone, and a site's is that within a sphere whose radius is about 0.4 of its atom's shortest bond.", "The values with spin–orbit coupling rest on a further run, with no atom moved and the spins started along c. All the others leave it out. A small change in an actinide's spin doesn't show that the coupling matters little.", "A partly filled 5f shell has several states in r²SCAN, and a calculation can end in one that is up to 0.1 eV per atom above the lowest, with another gap and another ranking of the magnetic orders.", "The moments on neptunium and plutonium are the spins alone, without the orbital moment, which opposes the spin and is usually as large or larger. The real moments on neptunium and plutonium, and their order, may be quite different, or they may vanish. With five 5f electrons plutonium's real moment is about 1 μB at most, and with six it is zero, so a larger spin here doesn't mean a larger real moment.", "r²SCAN puts the filled 5f levels of neptunium and plutonium too high and the empty ones too low, so the real gap may be much wider than r²SCAN's, as it was by 1.5 to 2 eV in our tests of three dioxides."], "caution": "Some of these results are doubtful; see the notes after them.", "values": {"magnetic_order": "ferromagnetic", "kind_of_order_is_decided_in_this_method": false, "net_moment_μB_per_formula_unit": 10.0, "magnetisation_T": 0.4, "site_moments_μB": {"Np": 3.83, "Pu": 5.26}, "with_spin_orbit": {"sizes_of_spin_moments_μB": {"Np": 3.7, "Pu": 5.08}, "net_spin_moment_μB_per_formula_unit": 9.74}, "without_it_on_the_same_k_points": {"sizes_of_spin_moments_μB": {"Np": 3.83, "Pu": 5.26}, "net_spin_moment_μB_per_formula_unit": 10.0}, "list_of_orders_from_another_structure_or_filling": [{"order": "spins opposed in 1/3 of the Np–Pu pairs at 4.18 Å and half at 6.38 Å", "energy_meV_per_magnetic_atom": -165}, {"order": "spins opposed in 2/3 of the Np–Pu pairs at 4.18 Å and all at 6.38 Å", "energy_meV_per_magnetic_atom": -159}, {"order": "spins opposed in 2/3 of the Np–Pu pairs at 4.18 Å and half at 6.38 Å", "energy_meV_per_magnetic_atom": -159}, {"order": "spins opposed in 2/3 of the Np–Pu pairs at 4.18 Å and none at 6.38 Å", "energy_meV_per_magnetic_atom": -159}, {"order": "spins opposed in all of the Np–Pu pairs at 4.18 Å and half at 6.38 Å", "energy_meV_per_magnetic_atom": -0.4}, {"order": "parallel spins", "energy_meV_per_magnetic_atom": 0}, {"order": "Np opposed to Pu (spins opposed in all of the Np–Pu pairs at 4.18 Å and all at 6.38 Å)", "energy_meV_per_magnetic_atom": 146}]}, "structure": {"cell": {"a": 7.283, "c": 12.663}, "sites": [["K", "2b", 0, 0, 0], ["Np", "2c", "1/3", "2/3", 0.25], ["Pu", "2d", "2/3", "1/3", 0.25], ["Cl", "12i", 0.005, 0.3638, 0.1287]], "relaxed_in": "r²SCAN+rVV10", "starting_structure": "a calculated one from the Alexandria database"}, "ground_state": {"method": "r²SCAN+rVV10", "program": "dft", "energy_above_hull_meV_per_atom": 93}, "notes_on_the_results": {"notes": ["By their coarse meshes of k-points, the list's energies can be several meV off.", "The magnetic order is undecided, since an order that lay near or below parallel spins in rougher runs has no final run on this structure. The values are for the lowest that has one.", "This is the lowest state found from 18 collinear starts. The list's distances and energies, per Np or Pu atom, are from rougher runs with fewer k-points, on the structure to which parallel spins first relaxed. With the two compared states relaxed and with the full k-points, the best other state (spins opposed in 2/3 of the pairs at 4.18 Å and all at 6.38 Å) lies 8.7 meV per Np or Pu atom higher. The list leaves out further states, from −138 up. In the list, the states at −0.4 and +146 are metals.", "Parallel spins gain 191 meV per Np or Pu atom by a distortion that changes the crystal's symmetry, to which an opposed order led. Much of that gain may come from another filling of the f orbitals, and not from the atoms' moves.", "A distortion to a lower symmetry strains the crystal by up to 2.1% and shifts atoms by up to 0.07 Å, which is averaged out in the structure that is given. Before that averaging, Np has 6 Cl (2 at 2.75, 2 at 2.77 and 2 at 2.79 Å); Pu has 6 Cl (4 at 2.81 and 2 at 2.83 Å).", "Another order, which lay 0.4 meV per Np or Pu atom below parallel spins in the rougher runs, has no final run on this state's structure. So their lead may be smaller.", "The list is from before parallel spins gained 191 meV per Np or Pu atom, so its differences hold much of that gain, and aren't couplings of the spins."]}}